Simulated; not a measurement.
{"formula": "PdAs", "space_group": "P6_3/mmc", "property": "relaxed structure and formation energy", "method": {"name": "r²SCAN", "program": "dft", "known_error": "On compounds other than oxides and halides in our tests, it missed measured formation enthalpies by 0.06 eV per atom and volumes by 1.6% on average. Its competing phases and elements may have used any of our builds. Put on one zero, their energies agreed within 0.13 meV per atom in nine of ten, but about one magnetic run in fifty ended in another state."}, "notes": ["A learned potential took the relaxation's first steps, and DFT finished it. No distortion of lower symmetry was looked for, except any that an order of spins or orbitals brings, so the crystal may be unstable against one.", "The hull is built from a list of measured and predicted phases of these elements, in the same method. Most of those were relaxed by a learned potential and then loosely by DFT, which in a few left the potential's cell as it was.", "In our tests the cohesive energies of 22 transition metals missed by 0.4 eV per atom on average, and a compound carries its elements' errors in proportion.", "The states at the Fermi level are averaged over about 0.1 eV."], "values": {"formation_energy_eV_per_atom": -0.292, "energy_above_hull_meV_per_atom": 67, "cohesive_energy_eV_per_atom": 3.78, "band_gap_eV": 0.0, "states_at_fermi_level_per_eV_per_atom": 0.43, "unenhanced_sommerfeld_coefficient_mJ_per_K2_per_mol_of_atoms": 1.01, "density_g_per_cm3": 8.64, "volume_Å3_per_atom": 17.43, "magnetic_order": "none", "dimensions_of_bonding": 3, "is_polar": false, "nearest_neighbours_Å": {"Pd–As": 2.6}, "neighbours": {"Pd": "6 As at 2.60 Å and 2 Pd at 2.82 Å [PdAs₆ octahedron, angles 87 to 93°]", "As": "6 Pd at 2.60 Å"}, "lowest_mixture_of_other_formulas": [{"formula": "PdAs2", "space_group": "Pa-3", "share_of_atoms": 0.545, "formation_energy_eV_per_atom": -0.345, "structure_is_from": "the Materials Project"}, {"formula": "Pd7As3", "space_group": "R-3", "share_of_atoms": 0.455, "formation_energy_eV_per_atom": -0.376, "structure_is_by_analogy": true}], "energy_above_that_mixture_meV_per_atom": 67}, "structure": {"cell": {"a": 3.779, "c": 5.637}, "sites": [["Pd", "2a", 0, 0, 0], ["As", "2c", "1/3", "2/3", 0.25]], "relaxed_in": "r²SCAN", "before_relaxation": {"source": "a calculated one from the Alexandria database", "space_group": "P6_3/mmc", "cell": {"a": 3.822, "c": 5.657}, "sites": [["Pd", "2a", 0, 0, 0], ["As", "2c", "1/3", "2/3", 0.25]]}}, "notes_on_the_results": {"notes": ["Through its 6 As, Pd shares faces with 2 Pd, edges with 6 Pd, and corners with 12 Pd (Pd–As–Pd 130°).", "The formation energy is relative to fcc Pd (ferromagnetic in r²SCAN, unlike the real metal; the moments lower that metal by about 10 meV per Pd atom) and black As (not its usual form).", "Another structure of this formula, one built by analogy with a form of NiAs, in space group Cmc2_1, lies 15 meV per atom below the crystal. That structure has a formation energy of −0.307 eV per atom and 17.4 Å³ per atom, and is listed with 12 atoms in its primitive cell. On its own mesh of k-points, that structure's gap is zero in r²SCAN.", "The relaxed crystal is itself among the listed phases, one built by analogy.", "No lower state came from starting with parallel spins."]}, "run_times": {"relaxation_and_ground_state": ["The learned potential PET-MAD, first guess at the structure, which DFT may not use (4 atoms): 12 s on 4 vCPUs (AMD EPYC).", "r²SCAN single point, 4 runs (4 atoms): from 7 s (144 k-points, spin-polarised) to 13 s (567 k-points, spin-polarised, light settings) on 4 vCPUs (Intel Xeon), summing to 34 s.", "r²SCAN relaxation (4 atoms, 700 k-points, 5 steps): 10 s on 4 vCPUs (Intel Xeon).", "r²SCAN relaxation (4 atoms, 3,600 k-points, 5 steps): 14 s on 16 vCPUs (Intel Xeon).", "r²SCAN single point with band energies (4 atoms, 847 k-points, bands at 251 k-points): 20 s on 4 vCPUs (Intel Xeon).", "Together these used 8.8 vCPU-minutes."]}}